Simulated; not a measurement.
{"subject": "Diffusion of one Pd adatom at an A step (with a square microfacet) of Re(0001)", "series": ["Adatoms at an A step (with a square microfacet) of Re(0001), in which the adatom changes", "Pd adatoms at an A step (with a square microfacet) of metals' close-packed faces, in which the substrate's metal changes"], "substrate": "The cell has Re₁₀₈ and one adatom, in 8.25 × 19.58 Å at 90°, and is 24.9 Å high. It was cut from the hcp crystal (a = 2.752 Å in r²SCAN+rVV10, and r²SCAN+rVV10's c/a of 1.618), with close-packed rows along x, and its lowest 54 atoms are held. The slab is the vicinal (1 0 -1 8) face, whose straight steps have no kinks and lie only four or five rows apart. The clean slab was relaxed in each semilocal method, also from one random shake, which found nothing lower by over 0.02 eV. No other reconstruction was tried, whatever the real face does.", "method": {"r²SCAN+rVV10": "Plane-wave PAW in the DFT code, with a cutoff of 450 eV (the middle of a smooth one), 4 × 2 k-points shifted off Γ, Gaussian smearing of 0.15 eV extrapolated to zero, and a dipole correction. Sites and saddles were run without spin, unless a test of each found a lower magnetic state. Each site and saddle is converged to 0.03 eV/Å on DFT's own forces, and each saddle's DFT curvature along its path is negative or nearly zero, unless a doubt says otherwise. Forces had an SCF tolerance of 1e-6 eV an atom, which is looser than the default. Each energy had the default, and the program's search for lower electronic states.", "PBEsol": "Converged in the same way at its own lattice constant (-0.0%), with a cutoff of 420 eV. Its points began at r²SCAN+rVV10's, and it had no search of its own for other sites or paths.", "RPBE": "Converged in the same way at its own lattice constant (+1.2%), with a cutoff of 420 eV. Its points began at r²SCAN+rVV10's, and it had no search of its own for other sites or paths.", "search": "The learned potential PET-MAD-S v1.6.0, corrected to this case's 40 r²SCAN+rVV10 points, proposed the structures. From 17 unlike places it found 6 sites and traced 4 paths between sites, and 2 exchanges with one surface atom, of which DFT followed the lowest if it came within about 0.6 eV of the hops. Every energy here is DFT's, but which sites a saddle joins, and the stability of each point in other directions, rest on that corrected potential.", "left_out": "The energies have no zero-point or thermal part, and no spin–orbit coupling. The cell is neutral, and the surface has no defects but those named."}, "known_errors": ["Against 5 measured barriers along steps, r²SCAN+rVV10's median error is 35% (0.27 eV), and against 10 measured Ehrlich–Schwoebel barriers it is 0.15 eV (120% of their mean size), with 0.68 eV the worst. PBEsol's are 39% and 136%, and RPBE's 30% and 98%. Always guessing the median measured value would err by 18% and 0.05 eV (44%), so both miss our marks. It was noticed afterwards that one measured descent probably counts from a trap at the step's brink. Counted so, r²SCAN+rVV10's median error falls to 0.10 eV (85%), which still misses. Real steps have kinks, at which descent can be easier. On flat faces, mostly of metals, r²SCAN+rVV10's barriers have a median error of 26% against 87 measurements, which misses our mark of 20%.", "Against 26 measured adsorption energies of metal atoms, nearly all on metals, r²SCAN+rVV10's median error is 26% (0.53 eV; always guessing the measured median gives 15%), and it binds too strongly in 21. That misses our mark of 10%.", "A harder search from other starts, begun on another potential, was made for 7 random cases of this sort (1 slower one had not ended, and may do worse). It changed none of 27 barriers by over 0.03 eV, and 1 more had a value in only one of the searches. Rearranged structures are only met by chance, and it met one over 0.1 eV below the usual search's lowest in none of those cases.", "In 4 random cases at steps, one more layer with a finer k-mesh and more vacuum changed barriers by a mean of 0.02 eV (4% of their mean size) and at most 0.05 eV, and adsorption energies by a mean of 0.01 eV (1% or less of their mean size) and at most 0.01 eV. It changed one case's Ehrlich–Schwoebel barriers by more, from +0.09 to -0.06 eV by a hop, and from -0.07 to -0.16 by exchange. Wider terraces weren't tried. "], "meanings": "An adsorption energy is from the clean slab and the free atom, and is negative where the atom binds. The terrace's hop runs along the step, between the first and second rows behind the edge's own. A barrier for descending counts from the lowest site at the brink, or from the terrace's if the brink has none. An Ehrlich–Schwoebel barrier is the descent's saddle less that of the terrace's hop. In an exchange the adatom takes the place of an atom of the edge, and pushes it out to the step's foot. Exchange on the terrace and along the foot isn't covered, though on some (100) faces it is the terrace's easier move.", "energies_eV": {"barrier for hopping on the terrace": {"r²SCAN+rVV10": 0.359, "PBEsol": 0.357, "RPBE": 0.306}, "barrier for hopping along the step's foot": {"r²SCAN+rVV10": 0.8, "PBEsol": 0.829, "RPBE": 0.709}, "barrier for descending by a hop": {"r²SCAN+rVV10": 0.539, "PBEsol": 0.579, "RPBE": 0.427}, "Ehrlich–Schwoebel barrier, by a hop": {"r²SCAN+rVV10": 0.177, "PBEsol": 0.226, "RPBE": 0.09}, "barrier for descending by exchange": {"r²SCAN+rVV10": 0.813, "PBEsol": 0.856, "RPBE": 0.92}, "Ehrlich–Schwoebel barrier, by exchange": {"r²SCAN+rVV10": 0.451, "PBEsol": 0.503, "RPBE": 0.583}, "energy at the step's foot, from the terrace": {"r²SCAN+rVV10": -1.013, "PBEsol": -1.019, "RPBE": -0.815}, "adsorption energy at the step's foot": {"r²SCAN+rVV10": -5.481, "PBEsol": -5.512, "RPBE": -4.26}}, "agreement_between_methods": ["The barrier for hopping along the step's foot spans 0.120 eV among these 3 methods, or 15% of their mean size.", "The adsorption energy at the step's foot spans 1.252 eV among these 3 methods, or 25% of their mean size.", "Of descent by a hop and descent by exchange, descent by a hop is lower in r²SCAN+rVV10, PBEsol and RPBE.", "They agree on the sign of each energy that more than one of them gives."], "rates_per_second": {"about": "At 25, 100, 250 and 400 °C, for crossing one copy of that saddle from the site that its barrier counts from, by transition-state theory with no tunnelling or recrossing. Every method takes r²SCAN+rVV10's prefactors, which treat the adatom alone, on a held slab, as a quantum harmonic oscillator. The prefactors haven't been checked against measurements, and an error of 0.1 eV in a barrier changes a rate 49-fold at 25 °C and 5.6-fold at 400 °C.", "hopping on the terrace": {"prefactor": "2.5e12, 2.5e12, 2.5e12, 2.5e12 (from vibrations of 2.5, 2.6 and 5.4 THz at the site, and 2.6 and 5.4 THz across the saddle)", "r²SCAN+rVV10": "2.2e6, 3.6e7, 8.8e8, 5.2e9", "PBEsol": "2.4e6, 3.8e7, 9.2e8, 5.4e9", "RPBE": "1.7e7, 1.9e8, 2.9e9, 1.3e10", "fastest_over_slowest": "7.9, 5.2, 3.2, 2.5"}, "hopping along the step's foot": {"prefactor": "4.2e12, 4.2e12, 4.1e12, 4.1e12 (from vibrations of 3.2, 3.3 and 5.0 THz at the site, and 2.5 and 5.1 THz across the saddle)", "r²SCAN+rVV10": "1.3e-1, 6.5e1, 8.1e4, 4.2e6", "PBEsol": "4.1e-2, 2.6e1, 4.3e4, 2.6e6", "RPBE": "4.3e0, 1.1e3, 6.1e5, 2.0e7", "fastest_over_slowest": "1.1e2, 42, 14, 7.9"}, "descending by a hop": {"prefactor": "2.6e12, 2.5e12, 2.5e12, 2.5e12 (from vibrations of 2.6, 2.9 and 5.4 THz at the site, and 2.9 and 5.5 THz across the saddle)", "r²SCAN+rVV10": "2.0e3, 1.3e5, 1.6e7, 2.3e8", "PBEsol": "4.2e2, 3.9e4, 6.7e6, 1.2e8", "RPBE": "1.5e5, 4.4e6, 2.0e8, 1.6e9", "fastest_over_slowest": "3.7e2, 1.1e2, 29, 14"}, "descending by exchange": {"prefactor": "2.5e12, 2.5e12, 2.5e12, 2.5e12 (assumed to be that for hopping on the terrace, so these rates may be tenfold off or more)", "r²SCAN+rVV10": "4.6e-2, 2.7e1, 3.7e4, 2.1e6", "PBEsol": "8.6e-3, 7.0e0, 1.4e4, 9.9e5", "RPBE": "7.2e-4, 9.5e-1, 3.5e3, 3.3e5", "fastest_over_slowest": "64, 28, 11, 6.3"}}, "sites_and_saddles_in_r²SCAN+rVV10": {"terrace site": {"nearest_neighbours_A": "3 Re at 2.58", "distance_beyond_the_edge's_row_A": -3.11, "height_over_the_edge's_row_A": 2.11, "most_displaced_atom_of_the_slab": "Re, by 0.08 Å", "adatom's_Bader_charge_e": -0.33, "adatom's_Hirshfeld_moment_muB": 0.0, "change_in_the_work_function_eV": -0.22, "atoms_around_the_adatom_A": "Pd 0.00 0.00 0.00; Re 0.00 -1.17 -2.29; Re 1.42 1.24 -1.77; Re -1.42 1.24 -1.77; Re 2.75 -1.10 -2.32; Re -2.75 -1.10 -2.32; Re 0.00 3.54 -1.36; Re 0.00 0.89 -3.97"}, "saddle on the terrace": {"energy_over_the_terrace_site_eV": 0.359, "nearest_neighbours_A": "1 Re at 2.53, 1 Re at 2.54, 1 Re at 2.92", "distance_beyond_the_edge's_row_A": -3.63, "height_over_the_edge's_row_A": 2.21, "most_displaced_atom_of_the_slab": "Re, by 0.09 Å", "adatom's_Bader_charge_e": -0.29, "adatom's_Hirshfeld_moment_muB": 0.0, "change_in_the_work_function_eV": -0.19, "adatom's_rough_share_of_the_motion_along_the_path": 0.95, "atoms_around_the_adatom_A": "Pd 0.00 0.00 0.00; Re 0.47 1.78 -1.74; Re -0.96 -0.63 -2.27; Re 1.79 -0.57 -2.23; Re -2.31 1.72 -1.79; Re 3.20 1.74 -1.81; Re 0.42 -2.90 -2.88"}, "site at the brink": {"energy_over_the_terrace_site_eV": -0.003, "nearest_neighbours_A": "2 Re at 2.56, 1 Re at 2.60", "distance_beyond_the_edge's_row_A": -0.59, "height_over_the_edge's_row_A": 1.99, "most_displaced_atom_of_the_slab": "Re, by 0.15 Å", "adatom's_Bader_charge_e": -0.39, "adatom's_Hirshfeld_moment_muB": 0.0, "change_in_the_work_function_eV": -0.13, "atoms_around_the_adatom_A": "Pd 0.00 0.00 0.00; Re 1.52 1.06 -1.77; Re -1.52 1.06 -1.77; Re 0.00 -1.32 -2.23; Re 2.75 -1.29 -2.27; Re -2.76 -1.29 -2.27; Re 0.00 0.72 -3.92"}, "saddle of the descent by a hop": {"energy_over_the_terrace_site_eV": 0.536, "nearest_neighbours_A": "2 Re at 2.49", "distance_beyond_the_edge's_row_A": 0.85, "height_over_the_edge's_row_A": 1.89, "most_displaced_atom_of_the_slab": "Re, by 0.17 Å", "adatom's_Bader_charge_e": -0.35, "adatom's_Hirshfeld_moment_muB": 0.0, "change_in_the_work_function_eV": -0.11, "adatom's_rough_share_of_the_motion_along_the_path": 0.97, "atoms_around_the_adatom_A": "Pd 0.00 0.00 0.00; Re 1.47 -0.50 -1.95; Re -1.48 -0.50 -1.94; Re 0.00 -2.70 -2.48; Re -1.40 1.63 -3.56; Re 1.40 1.63 -3.56"}, "saddle of the descent by exchange": {"energy_over_the_terrace_site_eV": 0.811, "nearest_neighbours_A": "1 Re at 2.53, 1 Re at 2.65, 1 Re at 2.71, 1 Re at 2.74", "distance_beyond_the_edge's_row_A": -0.38, "height_over_the_edge's_row_A": 1.18, "most_displaced_atom_of_the_slab": "Re, by 1.74 Å, with its neighbours 1 Re at 2.40, 1 Re at 2.42, 1 Re at 2.50, 1 Pd at 2.53, 1 Re at 2.72 Å", "adatom's_Bader_charge_e": -0.45, "adatom's_Hirshfeld_moment_muB": 0.0, "change_in_the_work_function_eV": 0.04, "adatom's_rough_share_of_the_motion_along_the_path": 0.34, "atoms_around_the_adatom_A": "Pd 0.00 0.00 0.00; Re 1.26 1.97 -0.97; Re -1.28 -1.75 -1.51; Re 1.52 -1.67 -1.49; Re -2.45 0.60 -1.06; Re 3.13 0.43 -0.97; Re -1.21 0.31 -3.20; Re 1.53 0.36 -3.14; Re -0.02 2.77 -2.84"}, "site at the step's foot": {"energy_over_the_terrace_site_eV": -1.013, "nearest_neighbours_A": "2 Re at 2.65, 2 Re at 2.70, 1 Re at 2.83", "distance_beyond_the_edge's_row_A": 2.31, "height_over_the_edge's_row_A": 0.16, "most_displaced_atom_of_the_slab": "Re, by 0.07 Å", "adatom's_Bader_charge_e": -0.36, "adatom's_Hirshfeld_moment_muB": 0.0, "change_in_the_work_function_eV": -0.07, "atoms_around_the_adatom_A": "Pd 0.00 0.00 0.00; Re 1.44 -0.17 -2.22; Re -1.44 -0.17 -2.22; Re -1.38 -2.22 -0.65; Re 1.39 -2.22 -0.65; Re 0.00 2.16 -1.84; Re 0.00 -2.50 -2.82; Re -2.75 2.17 -1.86; Re 2.75 2.17 -1.86"}, "saddle along the step's foot": {"energy_over_the_terrace_site_eV": -0.213, "nearest_neighbours_A": "1 Re at 2.52, 1 Re at 2.63, 2 Re at 2.93", "distance_beyond_the_edge's_row_A": 2.69, "height_over_the_edge's_row_A": 0.16, "most_displaced_atom_of_the_slab": "Re, by 0.15 Å", "adatom's_Bader_charge_e": -0.27, "adatom's_Hirshfeld_moment_muB": 0.0, "change_in_the_work_function_eV": -0.07, "adatom's_rough_share_of_the_motion_along_the_path": 0.95, "atoms_around_the_adatom_A": "Pd 0.00 0.00 0.00; Re 0.00 -0.49 -2.47; Re 0.00 -2.51 -0.78; Re 1.37 1.77 -1.89; Re -1.37 1.77 -1.89; Re 2.76 -0.52 -2.30; Re -2.76 -0.52 -2.30; Re 2.75 -2.59 -0.75; Re -2.76 -2.59 -0.75"}}, "clean_surface": {"work_function_eV": {"r²SCAN+rVV10": 4.76, "PBEsol": 4.76, "RPBE": 4.5}}, "free_atom": {"moment_muB": {"r²SCAN+rVV10": 0.0, "PBEsol": 0.0, "RPBE": 0.0}}, "run_times": ["r²SCAN+rVV10 relaxation of a bulk metal in the DFT code (2 atoms): 15 s on 8 vCPUs (AMD EPYC).", "r²SCAN+rVV10 relaxation of a clean slab (108 atoms): 1,430 s on 16 vCPUs (Intel Xeon).", "search for sites and paths on the learned potential PET-MAD-S v1.6.0 (109 atoms): 582 s on 8 vCPUs (AMD EPYC).", "r²SCAN+rVV10 single points that steer the search in the DFT code, 7 runs (109 atoms): 11 to 27 s each on one H100.", "search for sites and paths on the learned potential PET-MAD-S v1.6.0, corrected to the DFT points so far, 4 runs (109 atoms): 199 to 819 s each on 8 vCPUs (AMD EPYC, Intel Xeon).", "r²SCAN+rVV10 points that settle a minimum, and its search for lower states, in the DFT code, 4 runs (109 atoms): 67 to 78 s each on one H100.", "r²SCAN+rVV10 points that settle a saddle, and its search for lower states, in the DFT code, 4 runs (109 atoms): 65 to 105 s each on one H100.", "r²SCAN+rVV10 single point of a clean slab, with the search for lower states, in the DFT code (108 atoms): 2,062 s on 16 vCPUs (Intel Xeon).", "r²SCAN+rVV10 states of a free atom in the DFT code (1 atoms): 108 s on 8 vCPUs (AMD EPYC).", "r²SCAN+rVV10 single points for the adatom's vibrations in the DFT code, 6 runs (109 atoms): 31 to 37 s each on one H100.", "PBEsol relaxation of a bulk metal in the DFT code (2 atoms): 9 s on 8 vCPUs (AMD EPYC).", "PBEsol relaxation of a clean slab, 2 runs (108 atoms): 100 to 880 s each on 16 vCPUs (Intel Xeon 6975P-C).", "PBEsol single point of a clean slab, with the search for lower states, in the DFT code (108 atoms): 758 s on 16 vCPUs (Intel Xeon).", "PBEsol states of a free atom in the DFT code (1 atoms): 14 s on 8 vCPUs (AMD EPYC).", "PBEsol points that settle a minimum, and its search for lower states, in the DFT code, 3 runs (109 atoms): 41 to 42 s each on one H100.", "PBEsol points that settle a saddle, and its search for lower states, in the DFT code, 4 runs (109 atoms): 51 to 65 s each on one H100.", "RPBE relaxation of a bulk metal in the DFT code (2 atoms): 8 s on 8 vCPUs (AMD EPYC).", "RPBE relaxation of a clean slab, 2 runs (108 atoms): 94 to 1,008 s each on 16 vCPUs (Intel Xeon, Intel Xeon 6975P-C).", "RPBE single point of a clean slab, with the search for lower states, in the DFT code (108 atoms): 627 s on 16 vCPUs (Intel Xeon).", "RPBE states of a free atom in the DFT code (1 atoms): 18 s on 8 vCPUs (AMD EPYC).", "RPBE points that settle a minimum, and its search for lower states, in the DFT code, 3 runs (109 atoms): 50 to 62 s each on one H100.", "RPBE points that settle a saddle, and its search for lower states, in the DFT code, 4 runs (109 atoms): 52 to 66 s each on one H100."]}